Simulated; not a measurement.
{"formula": "ZnMoO4", "space_group": "C2/c", "property": "large polarons", "method": {"name": "r²SCAN+rVV10, by Fröhlich's model and Feynman's solution of it, from the band masses, the Born charges and the vibrations at Γ, with the response to a field in r²SCAN", "program": "dft", "known_error": "In our tests on six simple semiconductors and halides, the electrons' coupling lay within 20% of the value that follows from measurements in five (listed by Devreese, arXiv:cond-mat/0004497) and was half of it in CuCl (whose measured phonon we took from memory), and holes, edges of d or f bands and compounds of Pb, Bi or Po weren't tested."}, "notes": ["Masses are in electron masses, at the polar phonons' energy from each band edge, and α is the Fröhlich coupling. The model leaves out short-range forces, which can trap a carrier whatever its α.", "Here k is in the reciprocal vectors of the cell that is given.", "The remaining notes are on the crystal's structure and ground state.", "The gap in r²SCAN+rVV10 is typically 20 to 30% too narrow, by our tests."], "caution": "The crystal's structure or ground state is in some doubt; see the notes after the results.", "structure": {"cell": {"a": 6.372, "b": 12.316, "c": 4.742, "beta": 131.13}, "sites": [["Zn", "4e", 0, 0.1084, 0.25], ["Mo", "4e", 0, 0.5959, 0.25], ["O", "8f", 0.2309, 0.4558, 0.2437], ["O", "8f", 0.2248, 0.3205, 0.7548]], "relaxed_in": "r²SCAN+rVV10", "starting_structure": "a calculated one from the Alexandria database"}, "values": {"electron_frohlich_coupling": 4.65, "electron_polaron_binding_meV": 283, "electron_polaron_mass_m_e": null, "hole_frohlich_coupling": 3.08, "hole_polaron_binding_meV": 182, "hole_polaron_mass_m_e": 3.5, "mean_longitudinal_polar_phonon_meV": 57}, "ground_state": {"method": "r²SCAN+rVV10", "program": "dft", "energy_above_hull_meV_per_atom": 49, "magnetic_order": "none"}, "notes_on_the_results": {"notes": ["ε∞ is 4.64 and ε₀ is 15.2, and 1/ε∞ − 1/ε₀, as a mean over directions, is 0.145. The longitudinal polar modes that screen most lie between 24 and 114 meV. One mean stands for them only roughly.", "Electrons, at Γ: the conductivity mass is 3.4, and α uses ⟨√m⟩² = 3.9. Summed over the polar modes, α is 4.65, and with a mean phonon of 57 meV the length √(ħ/2mω) is 4.1 Å. The polaron is bound by 283 meV, and its mass is 12. By direction and band, the masses run from about 2.5 to 7.9 or more, so one mass stands for them only roughly. So heavy a carrier, with so short a length, may really be a small polaron, which this model doesn't describe. The band is no ellipsoid, and by a rough estimate its warping could change the polaron's mass by over a fifth. So the polaron's mass counts as no value.", "Holes, at a point near k = (0.57, 0.98, −0.38): the conductivity mass is 1.6, and α uses ⟨√m⟩² = 1.7. Summed over the polar modes, α is 3.08, and with a mean phonon of 56 meV the length √(ħ/2mω) is 6.3 Å. The polaron is bound by 182 meV, and its mass is 3.5. With the band's anisotropy, the coupling adds to the polaron's mass, to first order, as α = 3.57 would in a round band. By direction and band, the masses run from about 0.91 to 5.6 or more, so one mass stands for them only roughly.", "Each band within 0.12 eV of an edge is calculated out to 0.4 Å⁻¹ from it, and interpolated smoothly between the calculated directions. The conductivity mass is from the carriers' mean squared speed in those bands, by Boltzmann's weights. Their kT is set to two fifths of the phonons' energy, so that a parabolic band's current would be carried at that energy.", "For the coupling and the range of masses, a band is taken as a parabola in each direction, which understates α and the polaron's mass where it flattens further out. Where it doesn't reach the phonons' energy, the parabola is fitted where it comes nearest to that, and is rough. In the coupling, a split-off band counts by its Boltzmann factor at 300 K, or is left out if it's over 0.04 eV away and flat in some direction. A polaron's mass is the conductivity mass times the factor that Feynman's whole solution gives for the ellipsoid that best fits its band.", "The remaining notes are on the crystal's structure and ground state.", "The crystal lies 49 meV per atom above another structure of this formula, one from the Materials Project in space group P2/c.", "Another structure of this formula, a measured one (COD 1528282) in space group P-1, lies 12 meV per atom below the crystal."]}, "run_times": {"this_property": ["r²SCAN+rVV10 finite-difference Γ-point phonons with their ground state (12 atoms, 75 k-points): 65 s on 16 vCPUs (Intel Xeon).", "r²SCAN DFPT permittivity and Born charges with their ground state (12 atoms, 75 k-points, further k-points of its own for the field's response): 10 s on 16 vCPUs (Intel Xeon).", "r²SCAN+rVV10 single point with band energies, 2 runs (12 atoms, 75 k-points): 6 s (bands at 105 k-points) and 16 s (bands at 393 k-points) on 16 vCPUs (Intel Xeon).", "r²SCAN+rVV10 single point with band energies (12 atoms, 75 k-points, bands at 1 k-point): 7 s on 4 vCPUs (Intel Xeon).", "Together these used 26 vCPU-minutes."]}}